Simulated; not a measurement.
{"formula": "Zr6Ni16Ge7", "space_group": "Fm-3m", "property": "shifts of the vibrations at Γ with pressure", "method": {"name": "harmonic modes at Γ, from force constants by perturbation theory in r²SCAN, in cells with 2% less and more volume, with the shape and atoms relaxed", "program": "The DFT code, with our own scripts for the modes and their slopes", "known_error": "In our only test on a metal, Sb, the slope was nearly twice the measured one, while in 14 insulators without moments, half of 62 measured slopes, all under 10 cm⁻¹ per GPa, were met within 0.4."}, "notes": ["A Grüneisen parameter is −d ln ν/d ln V, and a slope is that times the frequency over the bulk modulus, both at zero pressure and 0 K.", "In our tests, two codes' Grüneisen parameters differed by up to 0.15 for lines above 170 cm⁻¹, and mostly by up to 0.4 for those from 90 to 150, and none under 90 was compared. For a line near 90 cm⁻¹ that pressure softens fast, they were −5.9 and −4.4.", "In our tests on 20 non-magnetic metals in r²SCAN, 1.5 times the k-points along each axis changed the highest line's Grüneisen parameter by 3% or less in 18, and by 10 and 14% in the other two.", "The k-points can move a metal's low modes far: in our tests a denser mesh raised one by half in one metal, and made a large imaginary one real in another."], "caution": "Some of these results are doubtful; see the notes after them.", "structure": {"cell": {"a": 11.568}, "sites": [["Zr", "24e", 0.2923, 0, 0], ["Ni", "32f", 0.1187, 0.1187, 0.1187], ["Ni", "32f", 0.3306, 0.3306, 0.3306], ["Ge", "4a", 0, 0, 0], ["Ge", "24d", 0, 0.25, 0.25]], "relaxed_in": "r²SCAN", "starting_structure": "a calculated one from the Materials Project"}, "values": {"highest_mode_slope_cm-1_per_GPa": 3.4, "highest_mode_gruneisen_parameter": 2.09, "least_gruneisen_parameter_of_modes_from_50_cm-1": 1.6, "modes": [{"frequency_cm-1": 105, "symmetry": "Eg", "allowed_in": "Raman", "gruneisen_parameter": 1.6, "slope_cm-1_per_GPa": 0.9, "kinetic_energy_and_motion": "Zr 78%, Ni 22%"}, {"frequency_cm-1": 117, "symmetry": "T2u", "allowed_in": "neither Raman nor infrared", "gruneisen_parameter": 2.0, "slope_cm-1_per_GPa": 1.3, "kinetic_energy_and_motion": "Zr 44%, Ge 41%, Ni 15%"}, {"frequency_cm-1": 118, "symmetry": "T1u", "allowed_in": "infrared", "gruneisen_parameter": 1.9, "slope_cm-1_per_GPa": 1.2, "kinetic_energy_and_motion": "Ge 49%, Ni 34%, Zr 17%"}, {"frequency_cm-1": 122, "symmetry": "Eu", "allowed_in": "neither Raman nor infrared", "gruneisen_parameter": 1.9, "slope_cm-1_per_GPa": 1.2, "kinetic_energy_and_motion": "Ge 51%, Ni 49%"}, {"frequency_cm-1": 131, "symmetry": "T2u", "allowed_in": "neither Raman nor infrared", "gruneisen_parameter": 1.6, "slope_cm-1_per_GPa": 1.1, "kinetic_energy_and_motion": "Ni 49%, Ge 48%"}, {"frequency_cm-1": 136, "symmetry": "T1g", "allowed_in": "neither Raman nor infrared", "gruneisen_parameter": 2.1, "slope_cm-1_per_GPa": 1.5, "kinetic_energy_and_motion": "Ni 76%, Zr 24%"}, {"frequency_cm-1": 139, "symmetry": "T1u", "allowed_in": "infrared", "gruneisen_parameter": 2.0, "slope_cm-1_per_GPa": 1.5, "kinetic_energy_and_motion": "Ge 44%, Ni 30%, Zr 26%"}, {"frequency_cm-1": 141, "symmetry": "T2g", "allowed_in": "Raman", "gruneisen_parameter": 1.6, "slope_cm-1_per_GPa": 1.2, "kinetic_energy_and_motion": "Ni 87%"}, {"frequency_cm-1": 145, "symmetry": "Eu", "allowed_in": "neither Raman nor infrared", "gruneisen_parameter": 2.3, "slope_cm-1_per_GPa": 1.7, "kinetic_energy_and_motion": "Ni 100%"}, {"frequency_cm-1": 151, "symmetry": "T1u", "allowed_in": "infrared", "gruneisen_parameter": 2.0, "slope_cm-1_per_GPa": 1.6, "kinetic_energy_and_motion": "Zr 51%, Ge 28%, Ni 20%"}, {"frequency_cm-1": 160, "symmetry": "T1u", "allowed_in": "infrared", "gruneisen_parameter": 1.6, "slope_cm-1_per_GPa": 1.4, "kinetic_energy_and_motion": "Ni 65%, Ge 20%"}, {"frequency_cm-1": 167, "symmetry": "T1g", "allowed_in": "neither Raman nor infrared", "gruneisen_parameter": 1.9, "slope_cm-1_per_GPa": 1.7, "kinetic_energy_and_motion": "Zr 72%, Ni 28%"}, {"frequency_cm-1": 172, "symmetry": "T2g", "allowed_in": "Raman", "gruneisen_parameter": 2.14, "slope_cm-1_per_GPa": 1.9, "kinetic_energy_and_motion": "Ni 99%"}, {"frequency_cm-1": 173, "symmetry": "T1u", "allowed_in": "infrared", "gruneisen_parameter": 1.76, "slope_cm-1_per_GPa": 1.6, "kinetic_energy_and_motion": "Ni 75%"}, {"frequency_cm-1": 176, "symmetry": "A1g", "allowed_in": "Raman", "gruneisen_parameter": 2.34, "slope_cm-1_per_GPa": 2.2, "kinetic_energy_and_motion": "Zr 97%"}, {"frequency_cm-1": 182, "symmetry": "A2u", "allowed_in": "neither Raman nor infrared", "gruneisen_parameter": 2.08, "slope_cm-1_per_GPa": 2.0, "kinetic_energy_and_motion": "Ni 96%"}, {"frequency_cm-1": 184, "symmetry": "Eg", "allowed_in": "Raman", "gruneisen_parameter": 2.3, "slope_cm-1_per_GPa": 2.2, "kinetic_energy_and_motion": "Ni 78%, Zr 22%"}, {"frequency_cm-1": 184, "symmetry": "T2g", "allowed_in": "Raman", "gruneisen_parameter": 2.21, "slope_cm-1_per_GPa": 2.1, "kinetic_energy_and_motion": "Ni 95%"}, {"frequency_cm-1": 188, "symmetry": "T2u", "allowed_in": "neither Raman nor infrared", "gruneisen_parameter": 1.77, "slope_cm-1_per_GPa": 1.8, "kinetic_energy_and_motion": "Ni 48%, Ge 29%, Zr 23%"}, {"frequency_cm-1": 197, "symmetry": "T2g", "allowed_in": "Raman", "gruneisen_parameter": 2.33, "slope_cm-1_per_GPa": 2.4, "kinetic_energy_and_motion": "Zr 80%, Ni 20%"}, {"frequency_cm-1": 203, "symmetry": "A1g", "allowed_in": "Raman", "gruneisen_parameter": 2.08, "slope_cm-1_per_GPa": 2.2, "kinetic_energy_and_motion": "Ni 100%"}, {"frequency_cm-1": 210, "symmetry": "T1u", "allowed_in": "infrared", "gruneisen_parameter": 2.17, "slope_cm-1_per_GPa": 2.4, "kinetic_energy_and_motion": "Ge 58%, Ni 22%, Zr 20%; stretches Ni–Ge"}, {"frequency_cm-1": 211, "symmetry": "T2u", "allowed_in": "neither Raman nor infrared", "gruneisen_parameter": 2.09, "slope_cm-1_per_GPa": 2.3, "kinetic_energy_and_motion": "Ge 46%, Ni 30%, Zr 24%; stretches Ni–Ge"}, {"frequency_cm-1": 216, "symmetry": "A2u", "allowed_in": "neither Raman nor infrared", "gruneisen_parameter": 2.22, "slope_cm-1_per_GPa": 2.5, "kinetic_energy_and_motion": "Ni 97%"}, {"frequency_cm-1": 228, "symmetry": "T1g", "allowed_in": "neither Raman nor infrared", "gruneisen_parameter": 2.19, "slope_cm-1_per_GPa": 2.6, "kinetic_energy_and_motion": "Ni 96%"}, {"frequency_cm-1": 243, "symmetry": "A1g", "allowed_in": "Raman", "gruneisen_parameter": 2.14, "slope_cm-1_per_GPa": 2.8, "kinetic_energy_and_motion": "Ni 97%"}, {"frequency_cm-1": 245, "symmetry": "T2g", "allowed_in": "Raman", "gruneisen_parameter": 2.28, "slope_cm-1_per_GPa": 3.0, "kinetic_energy_and_motion": "Ni 99%; stretches Ni–Ge"}, {"frequency_cm-1": 247, "symmetry": "Eg", "allowed_in": "Raman", "gruneisen_parameter": 2.1, "slope_cm-1_per_GPa": 2.7, "kinetic_energy_and_motion": "Ni 100%; stretches Ni–Ge"}, {"frequency_cm-1": 249, "symmetry": "T1u", "allowed_in": "infrared", "gruneisen_parameter": 1.82, "slope_cm-1_per_GPa": 2.4, "kinetic_energy_and_motion": "Ge 63%, Zr 32%"}, {"frequency_cm-1": 254, "symmetry": "A2u", "allowed_in": "neither Raman nor infrared", "gruneisen_parameter": 1.95, "slope_cm-1_per_GPa": 2.6, "kinetic_energy_and_motion": "Ge 93%; stretches Ni–Ge"}, {"frequency_cm-1": 266, "symmetry": "T1u", "allowed_in": "infrared", "gruneisen_parameter": 2.15, "slope_cm-1_per_GPa": 3.0, "kinetic_energy_and_motion": "Ge 52%, Ni 48%; stretches Ni–Ge"}, {"frequency_cm-1": 282, "symmetry": "T2u", "allowed_in": "neither Raman nor infrared", "gruneisen_parameter": 2.08, "slope_cm-1_per_GPa": 3.1, "kinetic_energy_and_motion": "Ni 57%, Ge 36%; stretches Ni–Ge"}, {"frequency_cm-1": 310, "symmetry": "T1u", "allowed_in": "infrared", "gruneisen_parameter": 2.1, "slope_cm-1_per_GPa": 3.5, "kinetic_energy_and_motion": "Ni 53%, Ge 46%; stretches Ni–Ge"}, {"frequency_cm-1": 311, "symmetry": "Eu", "allowed_in": "neither Raman nor infrared", "gruneisen_parameter": 2.09, "slope_cm-1_per_GPa": 3.4, "kinetic_energy_and_motion": "Ni 51%, Ge 49%; stretches Ni–Ge"}], "bulk_modulus_GPa": 189}, "ground_state": {"method": "r²SCAN", "program": "dft", "energy_above_hull_meV_per_atom": 0, "magnetic_order": "none"}, "notes_on_the_results": {"notes": ["If it's really a metal, free electrons largely hide the infrared lines.", "A separate calculation of its harmonic spectrum, by frozen waves, found no imaginary mode at its own wavevectors."]}, "run_times": {"this_property": ["r²SCAN relaxation in a fixed cell, 3 runs (29 atoms, 6×6×6 k-mesh): from 26 s to 83 s (both of those: 4 steps) on 16 vCPUs (Intel Xeon), summing to 2.3 min.", "r²SCAN DFPT Γ-point phonons with their ground state, 3 runs (29 atoms, 6×6×6 k-mesh): 3.4 to 4.1 h each on 16 vCPUs (Intel Xeon), summing to 11 h.", "Together these used 183 vCPU-hours."]}}